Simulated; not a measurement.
{"formula": "Ag2Mn3V3O12", "space_group": "C2/c", "property": "magnetic ground state among collinear orders", "method": {"name": "r²SCAN", "program": "dft", "known_error": "On insulators without a U in our tests, it told rightly whether a magnet has a net moment or is an antiferromagnet in 124 of 135, missed measured ordered moments by 0.4 μB on average, and gave an order to 9 of 22 that really have none. Its competing phases and elements may have used any of our builds. Put on one zero, their energies agreed within 0.13 meV per atom in nine of ten, but about one magnetic run in fifty ended in another state."}, "notes": ["The moments are spins alone, and a site's is that within a sphere whose radius is about 0.4 of its atom's shortest bond.", "A label such as Mn1 counts that element's sites, in the structure's order."], "caution": "Some of these results are doubtful; see the notes after them.", "values": {"magnetic_order": "ferromagnetic", "kind_of_order_is_decided_in_this_method": true, "net_moment_μB_per_formula_unit": 14.0, "magnetisation_T": 0.67, "site_moments_μB": {"Mn1": 4.1, "Mn2": 3.63, "V1": 0.26, "V2": 0.18}, "list_of_orders": [{"order": "parallel spins", "energy_meV_per_magnetic_atom": 0}, {"order": "spins opposed in none of the Mn2–Mn2 pairs at 3.17 Å, all of the Mn1–Mn2 pairs at 3.24 Å and none of the Mn2–Mn2 pairs at 5.43 Å", "energy_meV_per_magnetic_atom": 5.4}, {"order": "spins opposed in all of the Mn2–Mn2 pairs at 3.17 Å, none of the Mn1–Mn2 pairs at 3.24 Å and all of the Mn2–Mn2 pairs at 5.43 Å", "energy_meV_per_magnetic_atom": 38}]}, "structure": {"cell": {"a": 11.782, "b": 13.063, "c": 6.821, "beta": 111.79}, "sites": [["Ag", "4a", 0, 0, 0], ["Ag", "4e", 0, 0.495, 0.25], ["Mn", "4e", 0, 0.7691, 0.25], ["Mn", "8f", 0.2096, 0.3384, 0.6198], ["V", "4e", 0, 0.2079, 0.25], ["V", "8f", 0.2281, 0.3881, 0.1201], ["O", "8f", 0.0412, 0.2801, 0.4825], ["O", "8f", 0.1155, 0.1274, 0.252], ["O", "8f", 0.1204, 0.101, 0.825], ["O", "8f", 0.159, 0.4934, 0.6014], ["O", "8f", 0.1604, 0.3257, 0.8791], ["O", "8f", 0.2161, 0.3182, 0.3286]], "relaxed_in": "r²SCAN", "starting_structure": "a calculated one from the Materials Project"}, "ground_state": {"method": "r²SCAN", "program": "dft", "energy_above_hull_meV_per_atom": 36}, "notes_on_the_results": {"notes": ["By their coarse meshes of k-points, the list's energies can be several meV off.", "The pairs that O bridges at over 140° are Mn–O–V at 3.56 Å (141°).", "This is the lowest state found from 17 collinear starts. The list's distances and energies, per Mn, are from rougher runs with fewer k-points, on the structure relaxed from parallel spins. With the two compared states relaxed and with the full k-points, the best other state lies 4.0 meV per Mn higher. The list leaves out further states, from +60 up.", "Without a U, the gap in r²SCAN of a compound with moments on an open d shell can be several times too narrow."]}}